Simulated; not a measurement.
{"formula": "Mg2RhSi2", "space_group": "P4/mbm", "property": "plasma frequency and Fermi velocity", "method": {"name": "r²SCAN", "program": "The DFT code and BoltzTraP2 26.3.1", "known_error": "In our tests on 28 metals, its plasma frequencies missed the measured ones by 13% in the median and were mostly too high, most of all in the magnets Fe and FeSn, at 1.7 and 2.6 times the measured."}, "notes": ["BoltzTraP2 interpolated the bands from 135 irreducible k-points. The sums over the Fermi surface are at 300 K, without spin–orbit coupling. The plasma frequency is Drude's, unscreened. All electrons are taken to have one mean free path λ, which isn't calculated. Correlations that make electrons heavier are left out."], "caution": "The crystal's structure or ground state is in some doubt; see the notes after the results.", "structure": {"cell": {"a": 6.244, "c": 4.132}, "sites": [["Mg", "4g", 0.1765, 0.6765, 0], ["Rh", "2b", 0, 0, 0.5], ["Si", "4h", 0.3666, 0.8666, 0.5]], "relaxed_in": "r²SCAN", "starting_structure": "a calculated one from the Open Quantum Materials Database"}, "values": {"plasma_frequency_eV": 3.94, "rms_fermi_velocity_1e5_m_per_s": 7.55, "resistivity_times_mean_free_path_1e-16_ohm_m2": 24.4, "lowest_plasma_frequency_eV": 3.39, "highest_plasma_frequency_eV": 4.87, "resistivity_times_mean_free_path_along_best_axis_1e-16_ohm_m2": 16.7, "resistivity_times_mean_free_path_along_worst_axis_1e-16_ohm_m2": 31.8}, "ground_state": {"method": "r²SCAN", "program": "dft", "energy_above_hull_meV_per_atom": 34, "magnetic_order": "none"}, "notes_on_the_results": {"notes": ["The plasma frequency is 3.39 eV in the ab plane and 4.87 along c, with a root mean square of 3.94. On their own k-mesh, these sums have 0.17 states per eV and atom at the Fermi level.", "The resistivity times λ is 31.8 × 10⁻¹⁶ Ω m² in the ab plane and 16.7 along c, with a harmonic mean of 24.4.", "The remaining notes are on the crystal's structure and ground state.", "Another structure of this formula, one from OQMD in space group C2/m, lies 23 meV per atom below the crystal."]}, "run_times": {"this_property": ["r²SCAN single point with band energies (10 atoms, 300 k-points, bands at 60 k-points): 13 s on 4 vCPUs (AMD EPYC).", "r²SCAN single point with band energies, 2 runs (10 atoms, 300 k-points): 7 s (bands at 320 k-points) and 8 s (bands at 135 k-points) on 16 vCPUs (AMD EPYC).", "BoltzTraP2, band interpolation and Boltzmann transport, 2 runs (10 atoms, 5 bands): 4 s (60 irreducible k-points) and 5 s (135 irreducible k-points) on 4 vCPUs (AMD EPYC).", "Together these used 5.5 vCPU-minutes."]}}